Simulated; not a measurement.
{"formula": "BaGe2Br6", "space_group": "C2/m", "property": "band gap", "method": {"name": "HSE06, without phonons or spin–orbit coupling, but for the values that name the coupling", "program": "dft", "known_error": "In our tests on 31 oxides and halides of Zn, Cd, Ga, In, Ge, Sn or Sb, HSE06's gap was nearly always narrower than the measured one, by 0.55 eV on average."}, "notes": ["HSE06's band edges were sought on its k-mesh, at points where the ground state's bands lie at or near their edges, and where its own levels pointed to a narrower gap. So a place that symmetry doesn't fix is usually taken from those bands, and is only rough.", "If this is a halide perovskite, its gap with the coupling is far too narrow: in our tests by 0.5 eV with germanium, and in static cubic cells by 1.1 to 2.1 with tin and 1.5 with lead.", "Coordinates of k are in the reciprocal axes of the conventional cell."], "structure": {"cell": {"a": 12.714, "b": 5.544, "c": 10.123, "beta": 122.12}, "sites": [["Ba", "2a", 0, 0, 0], ["Ge", "4i", 0.2018, 0, 0.6749], ["Br", "4i", 0.01, 0, 0.6835], ["Br", "4i", 0.2807, 0, 0.3304], ["Br", "4i", 0.3435, 0, 0.9761]], "relaxed_in": "r²SCAN+rVV10", "starting_structure": "a calculated one from the Alexandria database"}, "values": {"band_gap_eV": 2.68, "gap_type": "direct", "valence_top_at": "near k = (0.05, 0.51, 0.45)", "conduction_bottom_at": "near k = (0.05, 0.51, 0.45)", "least_direct_gap_eV": 2.68, "band_gap_with_spin_orbit_eV": 2.65}, "ground_state": {"method": "r²SCAN+rVV10", "program": "dft", "energy_above_hull_meV_per_atom": 46, "band_gap_eV": 2.24, "magnetic_order": "none"}, "notes_on_the_results": {"notes": ["The conduction bands are as low at a point near k = (0, 0.5, 0), to within 0.01 eV.", "The gap with spin–orbit coupling is HSE06's, less the 0.03 eV that the coupling takes from the gap in r²SCAN on this structure."]}, "run_times": {"this_property": ["HSE06 single point with band energies (9 atoms, 30 k-points, bands at 4 k-points): 14 s on 16 vCPUs (Intel Xeon).", "r²SCAN single point, 2 runs (9 atoms): 5 s (30 k-points) and 14 s (160 k-points) on 4 vCPUs (Intel Xeon).", "r²SCAN single point with band energies (9 atoms, 30 k-points, bands at 78 k-points): 6 s on 16 vCPUs (Intel Xeon).", "r²SCAN single point with band energies, 2 runs (9 atoms, 30 k-points): 6 s (bands at 38 k-points) and 18 s (bands at 15 k-points) on 4 vCPUs.", "r²SCAN+SOC single point with band energies (9 atoms, 30 k-points, with a search for the band edges over many further k-points): 8 s on 16 vCPUs (AMD EPYC).", "Together these used 10 vCPU-minutes.", "Of these, the runs added for a study of the band edges with spin–orbit coupling (methods run: r²SCAN, r²SCAN+SOC) used 6.6 vCPU-minutes.", "A calculation may also rest on runs that weren't added for it."]}}